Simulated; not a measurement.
{"formula": "SnNb2O6", "space_group": "C2/c", "property": "point defect", "of": {"defect": "Ti on Nb's site"}, "method": {"name": "r²SCAN supercell at one k-point, searched from several starting structures in PBEsol, relaxed in VASP, given its energies by single points in our DFT code, corrected for its size, and set against HSE06's band edges", "program": "VASP 6.6.1 for the supercells' structures, with our DFT code for their energies, our DFT code for the band edges and the permittivity, and pydefect 0.10.1 for the correction", "known_error": "Twenty-four acceptors' levels were 0.26 eV from measured ones on average, and mostly too deep; formation energies were 0.5 eV off for Schottky and Frenkel pairs, nearly all in halides, and a like calculation of neutral oxygen vacancies was 0.8 eV off. All those tests but the oxygen vacancies' had VASP's energies for the supercells, and not our DFT code's. The cells weren't relaxed again in our DFT code, which would usually change the energies only slightly."}, "notes": ["Charges from +1 to −1 were calculated, in a supercell of 72 atoms whose images lie 10.4 Å apart. There, at one mean-value k-point, away from Γ, VASP relaxed eight defect structures with PBEsol, and then, with r²SCAN, the best at each charge that the defect held. A relaxation stops, often at its first step in the second functional, once it is predicted to gain under 4 meV more in the first or 8 meV in the second, and that gain is counted. One that runs out of steps may have up to 50 meV left. The size correction (after Kumagai and Oba) uses a static permittivity of 20 to over 200 by axis.", "Where Ti has a partly filled d or f shell, its levels are less sure, since r²SCAN misplaces such a shell.", "Only the nearest neighbours are listed, so longer bonds may be left out. In such a compound of Nb, HSE06's gap may be too wide as well as too narrow, and the levels' depths err with it. The edges' error also passes into the formation energies of charged states, and of those with a shallow or localised carrier.", "The remaining notes are on the crystal's structure and ground state.", "The gap in r²SCAN is typically 20 to 30% too narrow, by our tests."], "caution": "Some of these results are doubtful; see the notes after them.", "values": {"host_band_gap_eV": 2.5, "stable_charges": [-1], "further_charges_may_be_stable": true, "transition_levels": [], "formation_energy_with_fermi_level_at_valence_band_top_eV": {"-1": 1.8}, "formation_energy_with_fermi_level_in_mid_gap_eV": 0.55, "growth_for_these_energies": {"favours_the_defect": "most", "chemical_potentials_from_elements_at_0_K_eV": {"Ti": -4.37, "Nb": -3.23}, "in_equilibrium_with": ["solid SnO₂ from the Materials Project", "solid TiO₂ from the Materials Project"]}}, "structure": {"cell": {"a": 17.168, "b": 4.892, "c": 5.586, "beta": 91.4}, "sites": [["Sn", "4e", 0, 0.2273, 0.25], ["Nb", "8f", 0.1699, 0.2407, 0.6749], ["O", "8f", 0.0729, 0.0804, 0.5931], ["O", "8f", 0.1435, 0.4605, 0.9267], ["O", "8f", 0.2192, 0.0607, 0.3508]], "relaxed_in": "r²SCAN", "starting_structure": "a measured one from the Crystallography Open Database"}, "ground_state": {"method": "r²SCAN", "program": "our DFT code", "energy_above_hull_meV_per_atom": 0, "magnetic_order": "none"}, "notes_on_the_results": {"notes": ["Aligned by the mean electrostatic potential, HSE06's valence-band top lies 0.28 eV below r²SCAN's, and its conduction-band bottom 0.34 eV above r²SCAN's, whose gap is 1.89 eV with the supercell's settings. These values leave out spin–orbit coupling, which hardly changes the ground state's gap. Unless it is said below, a deep level stays put while those edges move, so its depth changes by that edge's shift.", "The formation energies and levels are from single points in our DFT code with r²SCAN, at the same k-point, on the structures that VASP relaxed: the perfect cell's and the defect's at charges of +1 and −1, and also as the trapped hole distorts it. The elements' energies are our DFT code's too, as the chemical potentials are. The structures, the spins, the orbitals that decide which states count and the relaxation that follows a capture are VASP's. So are r²SCAN's own gap and band edges above, and the energy by which the perfect crystal traps a carrier, which therefore compares only roughly with the energies here.", "It isn't known whether the defect can turn positive.", "At a charge of −1, it has 6 O at 1.83 to 2.19 Å, where Nb had 6 O at 1.84 to 2.20 Å. At a charge of 0 the defect has the localised hole. 39% of its orbital is on one Sn, with 14% in all on two O nearby. The Sn's 4 bonds to O, of 2.15 to 2.44 Å, shorten by between 0.10 and 0.16 Å. The Sn moves 0.20 Å relative to those neighbours.", "The following capture's numbers are only for information, and aren't settled, since the energy of one of its two charges isn't. At a charge of 0 the defect can capture an electron from the conduction-band bottom, which frees 2.22 eV. The atoms then move, by 2.4 amu^½ Å in mass-weighted distance, and give 0.67 eV to phonons, so the emission peaks at 1.55 eV. Of that relaxation, 0.25 eV is the correction for the cell's size, mostly for the ions' polarisation beyond it. The motion and its forces are only those within the cell. By the forces that set off that motion, the phonons' mean energy is 60 meV, and so the Huang–Rhys factor is 11. That makes the band 0.47 eV wide at half its height in the cold, and 0.52 eV at 300 K. The two states' parabolas cross 0.90 eV up, which is the classical barrier to capture without light. Any error in HSE06's gap passes into these energies.", "A hole traps itself beside it by 0.34 eV, and in the perfect crystal by perhaps 0.26 eV, both by VASP, so the defect hardly binds it, and the energy and levels at a charge of 0 aren't counted.", "These numbers aren't settled, and are only for information. With the Fermi level at the valence-band top, the formation energy came out at 3.45 eV at a charge of +1 and 1.52 eV at 0. A localised carrier's energy is from an orbital of the distorted cell without it, and moves with its band edge from r²SCAN to HSE06. Counted from the valence-band top, the runs put the level (0/−1) at 0.28 eV.", "O₂ is taken as no richer than at 1000 K and 1 bar, and all else is at 0 K. With the Fermi level less than 0.70 eV below the conduction-band bottom its energy is below zero, so it would form until it had pushed the Fermi level back."]}, "run_times": {"this_property": ["Our DFT code, r²SCAN single point, 5 runs: from 10 s (18 atoms, 36 k-points) to 80 s (72 atoms, 1 k-point, charged cell) on 4 vCPUs (Intel Xeon), summing to 4.0 min.", "Our DFT code, HSE06 single point with band energies (18 atoms, 36 k-points, bands at 3 k-points): 58 s on 16 vCPUs (AMD EPYC).", "Our DFT code, r²SCAN single point with band energies, 2 runs (18 atoms, 100 k-points): 18 s (bands at 4 k-points) and 35 s (bands at 14 k-points) on 4 vCPUs.", "Our DFT code, r²SCAN DFPT Γ-point phonons, permittivity and Born charges with their ground state (18 atoms, 72 k-points, 72-point k-mesh for the density and further k-points of its own for the field's response): 53 s on 16 vCPUs (Intel Xeon).", "Our DFT code, r²SCAN DFPT Γ-point phonons with their ground state (18 atoms, 270 k-points): 3.0 min on 16 vCPUs (Intel Xeon).", "pydefect, finite-size charge corrections, 14 runs: 2 to 7 s each on 4 vCPUs, summing to 38 s.", "Its runs, timed or not, include those on the perfect crystal, and any on an element, but not those behind its hull of competing phases."]}}